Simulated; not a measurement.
{"formula": "SrLu2O4", "space_group": "Pnma", "property": "point defect", "of": {"defect": "Li on Sr's site"}, "method": {"name": "r²SCAN supercell at one k-point, searched from several starting structures in PBEsol, corrected for its size, and set against HSE06's band edges", "program": "VASP 6.6.1, with our DFT code for the band edges and the permittivity, and pydefect 0.10.1 for the correction", "known_error": "Twenty-four acceptors' levels were 0.26 eV from measured ones on average, and mostly too deep; formation energies were 0.5 eV off for Schottky and Frenkel pairs, nearly all in halides, and a like calculation of neutral oxygen vacancies was 0.8 eV off."}, "notes": ["Charges from +1 to −1 were calculated, in a supercell of 84 atoms whose images lie 10.0 Å apart. There, at one mean-value k-point, away from Γ, VASP relaxed nine defect structures with PBEsol, and then, with r²SCAN, the best at each charge that the defect held. A relaxation stops, often at its first step in the second functional, once it is predicted to gain under 4 meV more in the first or 8 meV in the second, and that gain is counted. One that runs out of steps may have up to 50 meV left. The size correction (after Kumagai and Oba) uses a static permittivity of 15.9 to 17.7 by axis.", "Only the nearest neighbours are listed, so longer bonds may be left out.", "The remaining notes are on the crystal's structure and ground state.", "The gap in r²SCAN is typically 20 to 30% too narrow, by our tests."], "caution": "Some of these results are doubtful; see the notes after them.", "values": {"stable_charges": null, "transition_levels": null, "formation_energy_with_fermi_level_at_valence_band_top_eV": null, "formation_energy_with_fermi_level_in_mid_gap_eV": null}, "structure": {"cell": {"a": 9.965, "b": 3.331, "c": 11.73}, "sites": [["Sr", "4c", 0.2462, 0.25, 0.1508], ["Lu", "4c", 0.0739, 0.25, 0.3883], ["Lu", "4c", 0.0786, 0.25, 0.8912], ["O", "4c", 0.0757, 0.25, 0.5762], ["O", "4c", 0.2902, 0.25, 0.8306], ["O", "4c", 0.3776, 0.25, 0.521], ["O", "4c", 0.4816, 0.25, 0.2832]], "relaxed_in": "r²SCAN", "starting_structure": "a calculated one from the Open Quantum Materials Database"}, "ground_state": {"method": "r²SCAN", "program": "our DFT code", "energy_above_hull_meV_per_atom": 0, "magnetic_order": "none"}, "notes_on_the_results": {"notes": ["The band edges are HSE06's, by our DFT code, 5.3 eV apart. Aligned by the mean electrostatic potential, HSE06's valence-band top lies 0.94 eV below r²SCAN's, and its conduction-band bottom 0.30 eV above r²SCAN's, whose gap is 4.06 eV with the supercell's settings. Unless it is said below, a deep level stays put while those edges move, so its depth changes by that edge's shift.", "The defect's levels aren't settled, since r²SCAN puts Lu's 4f levels so high that they make much of the valence-band top, and would take a hole that belongs elsewhere.", "What follows is what came out all the same, and none of it is settled. As the Fermi level rises through the gap, the defect's charge goes from 0 to −1. (0/−1) lies 0.54 eV above the valence-band top and 4.76 eV below the conduction-band bottom: its hole traps itself on a single O (one with 1 Li, 3 Lu and 1 Sr neighbours). That comes from the closed shell's own orbital, counted from the band edge, which avoids the self-interaction that spreads such a carrier. This level moves with that edge, so HSE06's shift is no part of its depth. In our tests a carrier that spreads this far over its neighbours came out 0.2 to 0.3 eV too deep in a cell of the usual size.", "At a charge of −1, it has 4 O at 2.09 to 2.50 Å, where Sr had 8 O at 2.57 to 2.81 Å (of which 4 O are now 3.19 to 3.52 Å away), and lies 0.8 Å off the site. At a charge of 0 the defect has the trapped hole. 32% of its orbital is on one O, with 20% in all on two Lu and 11% on another O nearby. The first O's bond to Li, of 2.09 Å, lengthens by 0.12 Å, its 3 bonds to Lu, of 2.28 to 2.31 Å, lengthen by between 0.01 and 0.08 Å, and its bond to Sr, of 2.56 Å, lengthens by 0.05 Å.", "At a charge of +1 it can rearrange, but the best such structure that was found misses being stable by 0.45 eV where it comes nearest: it has 5 O at 1.96 to 2.81 Å, where Sr had 8 O at 2.57 to 2.81 Å (of which 3 O are now 3.23 to 3.72 Å away), and lies 0.6 Å off the site, and 2 O atoms have moved 1.0 Å towards the defect's site, and two O have formed a bond of 1.54 Å.", "Formation energy, not settled: 0.04 eV with the Fermi level in mid-gap (2.16 eV at the valence-band top and −2.61 eV at the conduction-band bottom), under the conditions of growth that favour the defect most, with chemical potentials, counted from the elements at 0 K, of −2.53 eV for Li and −5.04 eV for Sr, in equilibrium with O₂ gas at 1000 K and 1 bar, solid Lu₂O₃ from the Materials Project and solid LiLuO₂ (structure by analogy). Where the energy is below zero, the defect would form until it had moved the Fermi level.", "At a charge of 0 the defect can capture an electron from the conduction-band bottom, which frees 4.76 eV. Its luminescence isn't settled, since its levels aren't, so these numbers are only for information. The atoms then move, by 1.5 amu^½ Å in mass-weighted distance, and give 0.61 eV to phonons, so the emission peaks at 4.15 eV. Of that relaxation, 0.32 eV is the correction for the cell's size, mostly for the ions' polarisation beyond it. The motion and its forces are only those within the cell. By the forces that set off that motion, the phonons' mean energy is 56 meV, and so the Huang–Rhys factor is 11. That makes the band 0.44 eV wide at half its height in the cold, and 0.49 eV at 300 K. The two states' parabolas cross 7.0 eV up, which is the classical barrier to capture without light. Any error in HSE06's gap passes into these energies.", "The remaining notes are on the crystal's structure and ground state.", "Learned potentials relaxed some other structures of this formula and put them higher, and DFT didn't calculate them, so one may still be lower."]}, "run_times": {"this_property": ["Our DFT code, r²SCAN single point (28 atoms, 24 k-points): 17 s on 4 vCPUs (AMD EPYC).", "Our DFT code, HSE06 single point (28 atoms, 12 k-points): 86 s on 16 vCPUs (AMD EPYC).", "Our DFT code, r²SCAN single point with band energies (28 atoms, 48 k-points, bands at 4 k-points): 30 s on 4 vCPUs (AMD EPYC).", "Our DFT code, r²SCAN DFPT Γ-point phonons, permittivity and Born charges with their ground state (28 atoms, 24 k-points, further k-points of its own for the field's response): 2.2 min on 16 vCPUs (AMD EPYC).", "pydefect, finite-size charge corrections, 17 runs: 2 to 5 s each on 4 vCPUs, summing to 48 s.", "Its runs, timed or not, include those on the perfect crystal, and any on an element, but not those behind its hull of competing phases."]}}